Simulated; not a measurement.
{"property": "core-level binding energies and their shifts (XPS)", "surface": "Si₀.₅Ge₀.₅(100), with OH on each dimer's Si and H on its Ge, on alternate sides of the row", "species": "CO2 (carbon dioxide), after a reaction on the surface. 1 of its O is bonded to 1 Si of the surface; its C is bonded to 1 Ge of the surface. It has gone into one of the slab's bonds. Within the slab 1 Ge–Si bond opened.", "structure_from": "r²SCAN+rVV10 in our DFT code relaxed it, after a search with a learned potential. That search was for the whole adsorbate and met this product on the way, so other products may lie lower, and the barrier to it wasn't calculated. In that functional it lies at -0.70 eV from the clean slab and the free adsorbate.", "series": ["Core levels of the products of the adsorption of oxidants on Si₀.₅Ge₀.₅(100), with OH on each dimer's Si and H on its Ge, on alternate sides of the row, changing the oxidant", "Core levels of the products of the adsorption of CO2 on the hydroxylated (100) faces of Si and Ge, changing the share of Ge", "Core levels of the products of the adsorption of CO2 on Si₀.₅Ge₀.₅(100), changing how the surface is ended"], "slab": "The slab was cut from the bulk crystal, with 7 atomic layers and an H-capped back. The lowest 2 layers and their H are held. The best arrangements from annealing with the learned potential PET-MAD-S were at most 0.01 eV lower in DFT. Here its cell has 28 Si, 28 Ge, 24 H, 6 O and C in all, on 1.22 nm², which makes 0.82 of the added species per nm². The alloy is one random arrangement, with each layer half Ge and every dimer Si–Ge, whereas Ge gathers at a real face.", "definition": "A binding energy is the energy that takes one electron out of that atom's core shell, with the other electrons relaxed and the nuclei held, as in the main line of an X-ray photoelectron spectrum (XPS). It counts from the clean face's vacuum level, with the substrate's own lines held where they are on the clean face, as spectra are aligned in practice. A measured spectrum counts from the sample's Fermi level, and so lies several eV lower, so it's the distances between the lines here, the substrate's included, that compare with one. A shift is this line less the other, so that a positive one is a higher binding energy. Its initial-state part is the change in the depth of the shell's Kohn–Sham level without a hole, and its final-state part is the rest, which is negative where the hole is better screened. Satellites, multiplets and vibrations are left out.", "method": "Plane-wave PAW DFT in VASP 6.6.1, in r²SCAN, HSE06 and PBEsol, all on that one structure, with a cutoff of 450 eV, real-space projectors, Gaussian smearing of 0.05 eV, a shifted 2×2 mesh, and the Coulomb kernel cut off across the vacuum. The PAW files are Si_GW, Ge_d, H, O and C. Each energy is the difference of two self-consistent total energies, with and without the hole (ΔSCF). The hole is spherical and has no spin, and the rest of the core is frozen. The runs have no spin. The electron leaves the slab. Our own classical correction turns the thin slab, with a hole in every cell, into a thick solid with one hole. It treats the hole as a charge in a layered dielectric (after Komsa and Pasquarello, Phys. Rev. Lett. 110, 095505, 2013), whose permittivity is the slab's own answer to a field in r²SCAN. With a hole the bands' fillings are held, with few or no empty bands, so VASP's warnings of too few bands and of their order are expected. The energy is minimised until a step gains under 3 meV, or for at most 16 steps (twice, if those still gain over 30), in PBEsol from the ground state's orbitals, and then in each other functional from the last one's. That aims at the state which grows out of the ground state, though where the hole pulls an empty level down, electrons can drift into it. Ge's 3d shell is in the valence, so a hole in its 3p shell stands in for one in 3d. HSE06 took one point of that mesh, plus r²SCAN's change from there to the whole mesh. Charges are Bader's, from critic2, and count the hole's own. They're only a rough guide to a shift, since a hole makes its atom's basin swell, and the border between two atoms of one element moves easily. So a species' gain of Bader electrons overstates what the hole draws from the slab, most of all where its atom is bonded to the surface. A bond here is a distance within about 0.4 Å of the sum of two covalent radii.", "scale": "The calculation gives only differences, so each functional is made to match one measured line of each element, which no shift depends on: O 1s at 539.9 eV in H2O gas (as given by Ozaki et al., 2016); C 1s at 290.84 eV in CH4 gas (as given by Wang and Chong, 2025); Si 2p3/2 at 107.1 eV in SiH4 gas (our estimate from the 107.3 eV that Ozaki et al., 2016 give for Si 2p, which we take for the doublet's centre); Ge 3d5/2 at 36.85 eV in GeH4 gas (our estimate from the unresolved doublet's 36.9 eV in Perry and Jolly, 1973, on a later calibration).", "known_errors": "Our lab check was on bare and ended faces of Si, Ge, diamond and SiC, small organic molecules on Si and Ge, and bare III–V faces. r²SCAN missed 31 measured shifts between two lines of one element in one sample by 0.12 eV on average, or 25% of their mean size (HSE06 by 0.12 eV and PBEsol by 0.14 eV), and by 0.6 at most, and had the right sign in 24 of the 25 of 0.2 eV or more. It missed 6 distances between lines of unlike elements by 0.17 eV on average, or 0.06% (HSE06 by 0.16 eV and PBEsol by 0.24 eV), and by 0.3 at most. In a change of those from one species or surface to another it missed by 0.23 eV, or 25% of the changes' mean size. That met our own marks. On the molecules by which we chose the PAW files, r²SCAN's shifts differed on average from those of all-electron PySCF, whose whole core relaxes, by 0.03 eV for O (2%; 8 molecules; 0.05 eV in the final-state part alone), 0.05 eV for C (1%; 10 molecules; 0.03 eV in the final-state part alone), 0.18 eV for Si (7%; 6 molecules; 0.11 eV in the final-state part alone) and 0.04 eV for Ge (1%; 5 molecules; 0.10 eV in the final-state part alone). In tests on a few insulators and semiconductors, a line moved by 0.03 eV on average and 0.16 at most with the holes twice as far apart, at the same coverage (21 holes, in PBEsol); by 0.03 eV on average and 0.10 at most with a thicker slab (9 holes, in PBEsol); by 0.01 eV on average and 0.08 at most with a finer k-mesh (15 holes, in PBEsol); by 0.03 eV on average and 0.13 at most with a cutoff of 600 eV and exact projectors (9 holes, in r²SCAN). Between our thin slabs of one compound, the distance of the substrate's own lines from each other varies by up to about 0.4 eV (0.7 in SrTiO₃). No shift of a surface species from a free molecule was checked against measurements, and such a one also has the error of the face's vacuum level. The lines are for this coverage, and include the field of the species in the other cells. In three PBEsol tests outside metals, a quarter of the coverage moved a line by 0.14 to 0.37 eV, or 14 to 27% of the species' change to the vacuum level. A line also depends on its structure: bonds 0.02 Å shorter moved one molecule's Hf 4f by 0.22 eV.", "substrate": {"about": "Its own lines are of a hole on one atom near the clean slab's middle, which is only 6 Å under its outermost atoms, moved by their initial-state shifts to the mean of that element's atoms there.", "binding_energy_eV": {"Si 2p3/2": {"r²SCAN": 103.64, "HSE06": 103.74, "PBEsol": 103.76}, "Ge 3d5/2": {"r²SCAN": 33.32, "HSE06": 33.42, "PBEsol": 33.37}}, "standard_deviation_of_those_atoms'_levels_in_r²SCAN_eV": {"Si": 0.15, "Ge": 0.1}, "electronic_permittivity_in_the_slab's_middle_in_r²SCAN": 12.1, "change_of_the_vacuum_level_from_the_clean_face's_in_r²SCAN_eV": 0.35}, "lines": [{"line": "O 1s", "atom": "O1", "which_is": "O in CO2, bonded to C, and to Si of the surface", "atoms_like_it_with_itself": 1, "bond_lengths_ang": {"C": [1.35], "surface Si": [1.68]}, "height_over_the_clean_face's_outermost_heavy_atom_ang": -0.4, "binding_energy_eV": {"r²SCAN": 536.63, "HSE06": 536.6, "PBEsol": 536.65}, "shifts": [{"from": "free CO2's O bonded to C", "eV": {"r²SCAN": -4.81, "HSE06": -4.82, "PBEsol": -4.77}, "initial-state_part_in_r²SCAN_eV": -1.37, "final-state_part_in_r²SCAN_eV": -3.44}], "in_r²SCAN": {"bader_charge_without_and_with_the_hole_e": [-1.41, -0.82], "species'_gain_of_bader_electrons_with_the_hole": 0.41, "correction_for_the_hole's_images_already_included_eV": 2.44}}, {"line": "C 1s", "atom": "C2", "which_is": "C in CO2, bonded to 2 O, and to Ge of the surface", "atoms_like_it_with_itself": 1, "bond_lengths_ang": {"O": [1.21, 1.35], "surface Ge": [2.0]}, "height_over_the_clean_face's_outermost_heavy_atom_ang": -0.2, "doubt": "Its energy was slow to settle, probably as electrons drifted into a level that the hole pulls down. So every functional's value may include some or all of that transfer, and a measured line may be split, or lie higher. ", "binding_energy_eV": {"r²SCAN": 291.87, "HSE06": 292.18, "PBEsol": 291.88}, "shifts": [{"from": "free CO2's C bonded to 2 O", "eV": {"r²SCAN": -5.76, "HSE06": -5.73, "PBEsol": -5.5}, "initial-state_part_in_r²SCAN_eV": -1.24, "final-state_part_in_r²SCAN_eV": -4.52}], "in_r²SCAN": {"bader_charge_without_and_with_the_hole_e": [1.32, 0.4], "species'_gain_of_bader_electrons_with_the_hole": 0.76, "correction_for_the_hole's_images_already_included_eV": 2.33}}, {"line": "O 1s", "atom": "O3", "which_is": "O in CO2, bonded to C", "atoms_like_it_with_itself": 1, "bond_lengths_ang": {"C": [1.21]}, "hydrogen_bonds": ["accepted from O, 2.15 Å from the H"], "height_over_the_clean_face's_outermost_heavy_atom_ang": 0.5, "doubt": "Its energy was slow to settle, probably as electrons drifted into a level that the hole pulls down. So every functional's value may include some or all of that transfer, and a measured line may be split, or lie higher. ", "binding_energy_eV": {"r²SCAN": 535.91, "HSE06": 535.91, "PBEsol": 535.93}, "shifts": [{"from": "free CO2's O bonded to C", "eV": {"r²SCAN": -5.53, "HSE06": -5.51, "PBEsol": -5.49}, "initial-state_part_in_r²SCAN_eV": -2.0, "final-state_part_in_r²SCAN_eV": -3.53}], "in_r²SCAN": {"bader_charge_without_and_with_the_hole_e": [-1.19, -0.71], "species'_gain_of_bader_electrons_with_the_hole": 0.52, "correction_for_the_hole's_images_already_included_eV": 2.49}}, {"line": "Si 2p3/2", "atom": "Si4", "which_is": "surface Si bonded to O, Si and Ge, and to O of the species", "atoms_like_it_with_itself": 1, "bond_lengths_ang": {"O": [1.64], "Si": [2.35], "Ge": [2.39], "species O": [1.68]}, "height_over_the_clean_face's_outermost_heavy_atom_ang": -1.5, "binding_energy_eV": {"r²SCAN": 105.42, "HSE06": 105.51, "PBEsol": 105.36}, "shifts": [{"from": "the substrate's own line", "eV": {"r²SCAN": 1.79, "HSE06": 1.77, "PBEsol": 1.6}, "initial-state_part_in_r²SCAN_eV": 1.04, "final-state_part_in_r²SCAN_eV": 0.75}], "in_r²SCAN": {"bader_charge_without_and_with_the_hole_e": [1.66, 1.09], "correction_for_the_hole's_images_already_included_eV": 2.29}}, {"line": "Ge 3d5/2", "atom": "Ge5", "which_is": "surface Ge bonded to H and 2 Ge, and to C of the species", "atoms_like_it_with_itself": 1, "bond_lengths_ang": {"H": [1.53], "Ge": [2.43, 2.44], "species C": [2.0]}, "height_over_the_clean_face's_outermost_heavy_atom_ang": -1.4, "binding_energy_eV": {"r²SCAN": 33.85, "HSE06": 33.96, "PBEsol": 33.85}, "shifts": [{"from": "the substrate's own line", "eV": {"r²SCAN": 0.54, "HSE06": 0.53, "PBEsol": 0.48}, "initial-state_part_in_r²SCAN_eV": 0.18, "final-state_part_in_r²SCAN_eV": 0.36}], "in_r²SCAN": {"bader_charge_without_and_with_the_hole_e": [0.63, 0.42], "correction_for_the_hole's_images_already_included_eV": 2.31}}], "agreement_of_the_functionals": {"shifts_whose_sign_they_agree_on": 5, "shifts_whose_sign_they_disagree_on": 0, "their_mean_span": "0.12 eV, or 3% of the shifts' mean size"}, "clean_face's_top_atoms'_binding_energies_in_r²SCAN_eV": ["O bonded to H and Si, 0.0 Å deep: 536.54", "Si bonded to O and 3 Ge, 1.5 Å deep: 104.56", "Ge bonded to H, 2 Ge and Si, 1.5 Å deep: 33.49", "Si bonded to O, Si and 2 Ge, 1.6 Å deep: 104.53", "Si bonded to O, 2 Si and Ge, 1.6 Å deep: 104.51", "Ge bonded to H, 2 Si and Ge, 1.6 Å deep: 33.48", "Ge bonded to H and 3 Si, 1.6 Å deep: 33.52", "Ge bonded to Si and 3 Ge, 2.7 Å deep: 33.27"], "structure": {"about": "In Å, with z along the outward normal. The atoms with lines are numbered, and the rest of the species and the slab's nearest atoms follow.", "cell_ang": [[11.067, 0.0, 0.0], [0.0, 11.067, 0.0], [0.0, 0.0, 22.0]], "atoms": ["O1 0.00 0.00 0.00", "C2 0.28 -1.31 0.18", "O3 -0.35 -1.99 0.95", "Si4 -1.03 0.81 -1.05", "Ge5 1.68 -2.10 -1.01", "H 2.54 -3.00 -0.11", "O -2.06 1.74 -0.16", "H -0.82 -4.09 0.92", "H -1.71 2.51 0.29", "Si 0.34 2.12 -2.43", "Ge -2.43 -0.70 -2.28", "Ge 0.22 -3.46 -2.39", "Ge 3.03 -0.59 -2.37", "O -1.20 -4.82 0.41", "Si -1.61 -4.36 -1.12", "H -3.78 -2.30 0.34"]}, "run_times": ["the ground state of a slab in VASP, in PBEsol and then r²SCAN, with its answer to a field (87 atoms): 757 s on 16 vCPUs (AMD EPYC).", "the ground state of a slab in VASP, in PBEsol and then r²SCAN and then HSE06 (87 atoms): 1,147 s on 16 vCPUs (Intel Xeon).", "a core hole of a slab in VASP, in PBEsol and then r²SCAN, 5 runs (87 atoms): 349 to 884 s each on 16 vCPUs (AMD EPYC, Intel Xeon).", "a core hole of a slab in VASP, in PBEsol and then r²SCAN and then HSE06, 5 runs (87 atoms): 649 to 861 s each on 16 vCPUs (AMD EPYC, Intel Xeon)."]}